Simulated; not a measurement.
{"formula": "La3ZnO", "space_group": "Cmcm", "property": "relaxed structure and formation energy", "method": {"name": "r²SCAN+rVV10", "program": "dft"}, "notes": ["A learned potential took the relaxation's first steps, and DFT finished it. No distortion of lower symmetry was looked for, except any that an order of spins or orbitals brings, so the crystal may be unstable against one.", "The hull is built from a list of measured and predicted phases of these elements, in the same method. Most of those were relaxed by a learned potential and then loosely by DFT, which in a few left the potential's cell as it was.", "The states at the Fermi level are averaged over about 0.1 eV.", "A label such as La1 counts that element's sites, in the structure's order.", "The formation energy is relative to double hcp La, hcp Zn and O₂ molecules."], "values": {"formation_energy_eV_per_atom": -1.355, "energy_above_hull_meV_per_atom": 37, "cohesive_energy_eV_per_atom": 4.8, "band_gap_eV": 0.0, "states_at_fermi_level_per_eV_per_atom": 0.66, "unenhanced_sommerfeld_coefficient_mJ_per_K2_per_mol_of_atoms": 1.57, "density_g_per_cm3": 6.69, "volume_Å3_per_atom": 24.74, "magnetic_order": "none", "dimensions_of_bonding": 3, "is_polar": false, "nearest_neighbours_Å": {"La–O": 2.57, "La–Zn": 3.16}, "neighbours": {"La1": "2 O at 2.61 Å (150° apart), 3 Zn (2 at 3.16 and 1 at 3.86 Å) and 10 La (4 at 3.62, 4 at 3.71 and 2 at 3.85 Å)", "La2": "2 O at 2.57 Å (97° apart), 3 Zn (2 at 3.19 and 1 at 3.41 Å) and 10 La at 3.41 to 4.03 Å", "Zn": "9 La (8 at 3.16 to 3.41 and 1 at 3.86 Å) and 2 Zn at 3.85 Å", "O": "6 La (4 at 2.57 and 2 at 2.61 Å) [OLa₆ octahedron, angles 83 to 97°]"}, "lowest_mixture_of_other_formulas": [{"formula": "La2Zn", "space_group": "I4/mmm", "share_of_atoms": 0.6, "formation_energy_eV_per_atom": -0.233, "structure_is_by_analogy": true}, {"formula": "LaO", "space_group": "Fm-3m", "share_of_atoms": 0.4, "formation_energy_eV_per_atom": -3.13, "structure_is_from": "the Materials Project"}], "energy_above_that_mixture_meV_per_atom": 37}, "structure": {"cell": {"a": 3.852, "b": 12.726, "c": 10.093}, "sites": [["La", "4c", 0, 0.0537, 0.25], ["La", "8f", 0, 0.3721, 0.0505], ["Zn", "4c", 0, 0.7503, 0.25], ["O", "4a", 0, 0, 0]], "relaxed_in": "r²SCAN+rVV10", "before_relaxation": {"source": "a calculated one from the Alexandria database", "space_group": "Cmcm", "cell": {"a": 3.855, "b": 12.844, "c": 10.198}, "sites": [["La", "4c", 0, 0.053, 0.25], ["La", "8f", 0, 0.3721, 0.05], ["Zn", "4c", 0, 0.7506, 0.25], ["O", "4a", 0, 0, 0]]}}, "notes_on_the_results": {"notes": ["Another structure of this formula, one from Alexandria in space group Imma, lies 23 meV per atom below the crystal. That structure has a formation energy of −1.378 eV per atom and 24.8 Å³ per atom, and is listed with 10 atoms in its primitive cell. On its own mesh of k-points, that structure's gap is zero in r²SCAN+rVV10.", "Weak moments appear on a coarse mesh of k-points, but not on the finest."], "on_the_method": {"known_error": "On compounds with a large volume per atom in our tests, it missed measured formation enthalpies by 0.06 eV per atom and volumes by 1.7% on average. Its competing phases and elements may have used any of our builds. Put on one zero, their energies agreed within 0.13 meV per atom in nine of ten, but about one magnetic run in fifty ended in another state."}}, "run_times": {"relaxation_and_ground_state": ["The learned potential PET-MAD, first guess at the structure, which DFT may not use (10 atoms): 13 s on 4 vCPUs (AMD EPYC).", "r²SCAN+rVV10 single point, 2 runs (10 atoms): 15 s (144 k-points, light settings) and 34 s (48 k-points, spin-polarised) on 4 vCPUs (AMD EPYC).", "r²SCAN+rVV10 single point, 9 runs (spin-polarised): from 10 s (10 atoms, 144 k-points, light settings) to 83 s (20 atoms, 72 k-points, light settings) on 16 vCPUs (AMD EPYC), summing to 4.9 min.", "r²SCAN+rVV10 relaxation, 2 runs (10 atoms, 160 k-points, spin-polarised, 7 steps): 48 to 50 s each on 16 vCPUs (AMD EPYC).", "r²SCAN+rVV10 single point with band energies (10 atoms, 180 k-points, bands at 168 k-points): 14 s on 16 vCPUs (AMD EPYC).", "Together these used 1.9 vCPU-hours."]}}